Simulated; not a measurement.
{"formula": "BSe", "space_group": "R3m", "property": "spin–orbit splittings at the band edges", "method": {"name": "r²SCAN with spin–orbit coupling", "program": "dft", "known_error": "In our tests on 11 semiconductors with no atom heavier than tellurium, r²SCAN's split-off energies were typically 5% under the measured ones (in Carrier and Wei, arXiv:cond-mat/0403409), while its gaps are usually too narrow, and its spin splittings have had only one test against measurement (Sakano et al., arXiv:1205.3005)."}, "notes": ["The bands, and so the gap, were made self-consistent with spin–orbit coupling, with no atom moved.", "Coordinates of k are in the reciprocal axes of the conventional cell.", "The remaining notes are on the crystal's structure and ground state.", "The gap in r²SCAN+rVV10 is typically 20 to 30% too narrow, by our tests."], "structure": {"cell": {"a": 3.237, "c": 21.529}, "sites": [["B", "3a", 0, 0, 0], ["B", "3a", 0, 0, 0.0794], ["Se", "3a", 0, 0, 0.2898], ["Se", "3a", 0, 0, 0.4562]], "relaxed_in": "r²SCAN+rVV10", "starting_structure": "a calculated one from the Alexandria database"}, "values": {"r²SCAN_gap_without_the_coupling_eV": 2.07, "r²SCAN_gap_with_the_coupling_eV": 2.04, "valence_top_at": "zone-boundary point k = (0, 0, 1.5)", "conduction_bottom_at": "near k = (0, 0.33, 0.02)", "valence_spin_splitting_meV": 0, "valence_spin_splitting_coefficient_α_eV_Å": "under 0.05", "conduction_spin_splitting_meV": 0}, "ground_state": {"method": "r²SCAN+rVV10", "program": "dft", "energy_above_hull_meV_per_atom": 30, "magnetic_order": "none"}, "notes_on_the_results": {"notes": ["Without the coupling, the valence edge at the zone-boundary point k = (0, 0, 1.5) has three levels within 680 meV. With it, the second pair of levels there lies 571 meV lower than the first, and the third 884 meV lower. The closest fit to one threefold level has a split-off energy of 398 meV. That doesn't count as a value, since levels so far apart may be unrelated, and fit by chance.", "Without the coupling, the conduction edge isn't a threefold level that lies clear of the other bands, so it gets no split-off energy.", "Spins at the valence edge: the band's two branches lie within 1 meV of each other. Near the zone-boundary point k = (0, 0, 1.5) they have no splitting that is linear in k, or one with a coefficient under 0.05 eV Å. The fit gives about 0.008, which is too small to be resolved here.", "Spins at the conduction edge: the band's two branches lie within 1 meV of each other. The edge is a valley away from the k-points at which time reversal makes them meet, so it has no linear coefficient. Of such points the band comes nearest to the edge at the zone-boundary point k = (0.5, 0, 0.5), 151 meV higher, near which its branches part by 2αk, with α of 0.06 eV Å along [0 1 0], under 0.05 roughly along [3 1 −1], and next to nothing at right angles to both.", "The remaining notes are on the crystal's structure and ground state.", "The crystal's relaxation began in space group Cm with 4 atoms in the primitive cell, and ended within 0.03 Å of the higher symmetry of space group R3m.", "The crystal lies 30 meV per atom above another structure of this formula, one from our own calculations in space group C2/m."]}, "run_times": {"this_property": ["r²SCAN single point, 2 runs (4 atoms): 6 s (147 k-points) and 11 s (576 k-points) on 4 vCPUs (AMD EPYC).", "r²SCAN single point with band energies, 3 runs (4 atoms, 147 k-points): from 5 s (bands at 30 k-points) to 14 s (bands at 234 k-points) on 4 vCPUs (AMD EPYC), summing to 26 s.", "r²SCAN+SOC single point with band energies (4 atoms, 147 k-points, with a search for the band edges over many further k-points): 7 s on 16 vCPUs (AMD EPYC).", "Together these used 4.7 vCPU-minutes."]}}